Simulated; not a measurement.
{"formula": "CaMnO2Br", "space_group": "C2/m", "property": "relaxed structure and formation energy", "method": {"name": "r²SCAN+U (U = 1.7 eV on Mn)", "program": "dft", "known_error": "On oxides and halides with a U in our tests, it missed measured formation enthalpies by 0.03 eV per atom and volumes by 1% on average. Its competing phases and elements may have used any of our builds. Put on one zero, their energies agreed within 0.13 meV per atom in nine of ten, but about one magnetic run in fifty ended in another state."}, "notes": ["A learned potential took the relaxation's first steps, and DFT finished it. No distortion of lower symmetry was looked for, except any that an order of spins or orbitals brings, so the crystal may be unstable against one.", "The hull is built from a list of measured and predicted phases of these elements, in the same method. Most of those were relaxed by a learned potential and then loosely by DFT, which in a few left the potential's cell as it was.", "The energies of the metals with a U, and of O₂, F₂ and Cl₂, each have a shift that is fitted to measured formation enthalpies.", "A label such as O1 counts that element's sites, in the structure's order.", "Our list of phases has no other structure of this formula, so none was compared.", "In our tests on oxides, the gap in r²SCAN with a U missed measured ones by 0.5 eV on average, and was about as often too wide as too narrow.", "r²SCAN+U can choose the wrong magnetic order, or give one to a crystal that really has none."], "caution": "Some of these results are doubtful; see the notes after them.", "values": {"formation_energy_eV_per_atom": -2.402, "energy_above_hull_meV_per_atom": 21, "band_gap_eV": 1.48, "gap_is_direct": false, "least_direct_gap_eV": 1.6, "density_g_per_cm3": 3.97, "volume_Å3_per_atom": 17.29, "magnetic_order": "antiferromagnetic", "kind_of_order_is_decided_in_this_method": true, "net_moment_μB_per_formula_unit": 0.0, "dimensions_of_bonding": 3, "is_polar": false, "nearest_neighbours_Å": {"Mn–O": 1.88, "Ca–O": 2.3, "Ca–Br": 2.97}, "neighbours": {"Ca": "3 O (2 at 2.30 and 1 at 2.39 Å) and 4 Br (1 at 2.97, 2 at 3.02 and 1 at 3.10 Å)", "Mn": "5 O at 1.88 to 2.08 Å, 3 Mn (1 at 2.89 and 2 at 2.91 Å), 2 Ca at 3.17 Å and 1 Br at 3.40 Å", "O1": "3 Mn (1 at 1.93 and 2 at 1.99 Å) and 1 Ca at 2.39 Å", "O2": "2 Mn at 1.88 and 2.08 Å (94° apart) and 2 Ca at 2.30 Å", "Br": "4 Ca (1 at 2.97, 2 at 3.02 and 1 at 3.10 Å) and 1 Mn at 3.40 Å"}, "shortest_distances_of_other_pairs_Å": {"Ca–Ca": 3.83}, "lowest_mixture_of_other_formulas": [{"formula": "CaMn2O4", "space_group": "Pbcm", "share_of_atoms": 0.7, "formation_energy_eV_per_atom": -2.469}, {"formula": "CaBr2", "space_group": "R-3m", "share_of_atoms": 0.3, "formation_energy_eV_per_atom": -2.313, "structure_is_from": "Alexandria"}], "energy_above_that_mixture_meV_per_atom": 21}, "structure": {"cell": {"a": 10.038, "b": 3.827, "c": 9.236, "beta": 102.87}, "sites": [["Ca", "4i", 0.1012, 0, 0.2801], ["Mn", "4i", 0.3528, 0, 0.9784], ["O", "4i", 0.1936, 0, 0.063], ["O", "4i", 0.4738, 0, 0.8501], ["Br", "4i", 0.1628, 0, 0.6248]], "relaxed_in": "r²SCAN+U (U = 1.7 eV on Mn)", "before_relaxation": {"source": "a calculated one from the Open Quantum Materials Database", "space_group": "C2/m", "cell": {"a": 10.139, "b": 3.846, "c": 8.946, "beta": 103.5}, "sites": [["Ca", "4i", 0.1015, 0, 0.2865], ["Mn", "4i", 0.3522, 0, 0.9776], ["O", "4i", 0.1939, 0, 0.0664], ["O", "4i", 0.4729, 0, 0.8441], ["Br", "4i", 0.1622, 0, 0.6265]]}}, "notes_on_the_results": {"notes": ["Through its 3 O and 4 Br, Ca shares faces with 2 Mn, edges with 5 Ca, and corners with 4 Ca and 5 Mn. Through its 5 O and 1 Br, Mn shares faces with 2 Ca, edges with 3 Mn, and corners with 5 Ca and 2 Mn (Mn–O–Mn 149°).", "The formation energy is relative to fcc Ca, Mn's fitted energy, O₂'s fitted energy and solid Br₂.", "The CaBr₂ in the mixture lies 8 meV per atom below a measured form, which is in space group Pnnm (COD 4031227).", "Occupations of the d shells' natural orbitals, out of 1 for each spin, with U = 1.7 eV on Mn: Mn, majority 1.00, 0.99 × 2, 0.98, 0.47 and minority 0.24, 0.14, 0.09 × 2, 0.08.", "The electrons with a U may settle in several states, and this is the lowest that a search found in this cell.", "The band gap is indirect, from a point near k = (1, 0.17, −0.5) to the zone-boundary point k = (1, 0, −0.5). At their nearest, the two edges' k-points lie 0.28 Å⁻¹ apart. The least direct gap lies at the zone-boundary point k = (1, 0, −0.5). Here k is in the reciprocal axes of the conventional cell."]}, "run_times": {"relaxation_and_ground_state": ["The learned potential PET-OMat, first guess at the structure, which DFT may not use (10 atoms): 8 s on 4 vCPUs (AMD EPYC).", "r²SCAN+U single point, 8 runs (10 atoms, spin-polarised): from 14 s (30 k-points, light settings) to 28 s (80 k-points, light settings) on 4 vCPUs (Intel Xeon), summing to 2.6 min.", "r²SCAN+U single point, 11 runs (spin-polarised): from 6 s to 23 s (both of those: 20 atoms, 40 k-points, light settings) on 16 vCPUs, summing to 2.4 min.", "r²SCAN+U search for the lowest filling of the orbitals, 2 runs (10 atoms, 16 k-points, spin-polarised, light settings): 12 to 29 s each on 4 vCPUs (Intel Xeon).", "r²SCAN+U relaxation, 2 runs (10 atoms, spin-polarised, 6 steps): 20 s (60 k-points) and 27 s (120 k-points) on 16 vCPUs (Intel Xeon).", "r²SCAN+U single point with band energies, 2 runs (10 atoms, 225 k-points, spin-polarised): 21 s (bands at 114 k-points) and 21 s (bands at 36 k-points) on 16 vCPUs (Intel Xeon).", "Together these used 76 vCPU-minutes."]}}